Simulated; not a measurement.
{"formula": "La4Sn2O", "space_group": "P2_1/m", "property": "Mössbauer parameters", "of": {"nucleus": "119Sn"}, "method": {"name": "r²SCAN", "program": "dft", "known_error": "In our tests its isomer shifts missed 27 measured ones by 0.12 mm/s on average, and its splittings were typically a quarter off, and too large for tin(II)."}, "notes": ["The parameters are for atoms at rest. Velocities are for the γ ray of 23.87 keV. The splitting has the sign of eQVzz, for the excited level's tabulated quadrupole moment Q of −132 mb (Stone, IAEA, INDC(NDS)-0833, 2021). A site's number counts its element's sites in the structure's order.", "The hyperfine field rests on the calculated magnetic order, leaves out its orbital and dipolar parts, and isn't given as a value. At Sb in Pd₂MnSb it was 15% too large (Phys. Rev. C 13, OSTI 7362589).", "The isomer shift is against CaSnO₃ or SnO₂, from the density at the nucleus by a straight line that is fitted to the measured shifts of 27 sites. How well it ranks similar crystals hasn't been tested.", "Spin–orbit coupling is left out, which can move the gradients at and beside Sn. In our tests it moved some heavy elements' by next to nothing, and Bi's in Bi₂Se₃ by over half.", "The gradients are those of the magnetic state, whose order, uneven filling of the orbitals or slight distortion can give a site a gradient or an asymmetry that the structure's symmetry forbids.", "The remaining notes are on the crystal's structure and ground state.", "r²SCAN can give a metal moments that are too large, or that the real one lacks, and can choose the wrong order."], "caution": "The crystal's structure or ground state is in some doubt; see the notes after the results.", "values": {"sites": {"Sn1": {"isomer_shift_mm_per_s": 1.88, "quadrupole_splitting_mm_per_s": -0.85, "Vzz_1e21_V_per_m2": 10.1, "asymmetry": 0.31, "Vzz_axis": "at 63° to its shortest bond (to La)", "contact_hyperfine_field_T": null}, "Sn2": {"isomer_shift_mm_per_s": 1.86, "quadrupole_splitting_mm_per_s": -0.56, "Vzz_1e21_V_per_m2": 6.7, "asymmetry": 0.19, "Vzz_axis": "along b", "contact_hyperfine_field_T": null}}, "mean_isomer_shift_mm_per_s": 1.87}, "structure": {"cell": {"a": 6.634, "b": 6.995, "c": 9.689, "beta": 107.99}, "sites": [["La", "2e", 0.1915, 0.25, 0.0412], ["La", "2e", 0.7389, 0.25, 0.6507], ["La", "4f", 0.2621, 0.516, 0.7147], ["Sn", "2e", 0.2444, 0.25, 0.4013], ["Sn", "2e", 0.6683, 0.25, 0.9636], ["O", "2e", 0.0999, 0.25, 0.7786]], "relaxed_in": "r²SCAN", "starting_structure": "a calculated one from the Alexandria database"}, "ground_state": {"method": "r²SCAN", "program": "dft", "energy_above_hull_meV_per_atom": 46, "magnetic_order": "ferromagnetic", "kind_of_order_is_decided_in_this_method": false}, "notes_on_the_results": {"notes": ["At Sn1 the calculation gives a contact hyperfine field of −2.3 T, counted as positive along the crystal's net spin moment.", "At Sn2 the calculation gives a contact hyperfine field of −3.7 T, counted as positive along the crystal's net spin moment.", "By Löwdin's projections, Sn1's valence shell holds 1.44 s and 3.24 p electrons, of which the p orbital along the axis of Vzz holds 1.03 electrons, and the two across it 1.10 each on average; Sn2's valence shell holds 1.40 s and 3.20 p electrons, of which the p orbital along the axis of Vzz holds 1.06 electrons, and the two across it 1.07 each on average. These counts move charge from anions to cations, so they compare only between sites with like neighbours, and to about 0.03 electron. In our tests an imbalance of under 0.2 electron followed the gradient poorly. In a few test crystals an s electron was worth about +3.6 mm/s of shift, and a p electron −0.4.", "The remaining notes are on the crystal's structure and ground state.", "Another structure of this formula, one from Alexandria in space group I4/mmm, lies 11 meV per atom below the crystal."]}, "run_times": {"this_property": ["r²SCAN single point with electric field gradients, 2 runs (14 atoms, spin-polarised): 86 s (216 k-points) and 2.0 min (420 k-points) on 16 vCPUs (AMD EPYC).", "r²SCAN single point (14 atoms, 216 k-points, spin-polarised): 94 s on 16 vCPUs (AMD EPYC).", "Together these used 80 vCPU-minutes."]}}